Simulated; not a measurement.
{"formula": "AgInS2", "space_group": "Pna2_1", "property": "point defect", "of": {"defect": "S on In's site"}, "method": {"name": "HSE06 supercell at one k-point, with the atoms held where r²SCAN left them after a search in PBEsol, and corrected for its size", "program": "VASP 6.6.1, with our DFT code for the band gap and the permittivities, and pydefect 0.10.1 for the correction", "known_error": "This sort of defect wasn't checked systematically, but donors' levels deeper than 0.1 eV were 0.3 eV from measured ones on average, and anion vacancies' 0.5 eV."}, "notes": ["Charges from +3 to −1 were calculated, in a supercell of 48 atoms whose images lie 9.8 Å apart. There, at one mean-value k-point, away from Γ, VASP relaxed 17 defect structures with PBEsol, and then, with r²SCAN, the best at each charge that the defect held. A relaxation stops, often at its first step in the second functional, once it is predicted to gain under 4 meV more in the first or 8 meV in the second, and that gain is counted. One that runs out of steps may have up to 50 meV left. The size correction (after Kumagai and Oba) uses a static permittivity of 9.1 to 9.7 by axis.", "Only the nearest neighbours are listed, so longer bonds may be left out.", "The remaining notes are on the crystal's structure and ground state.", "r²SCAN puts Cu's and Ag's filled d levels too high, so such a compound's gap is typically 0.6 to 1.1 eV too narrow, and can close."], "caution": "Some of these results are doubtful; see the notes after them.", "values": {"host_band_gap_eV": 1.6, "stable_charges": [1, 0, -1], "transition_levels": [{"charges": "+1/0", "above_valence_band_eV": 0.29, "below_conduction_band_eV": 1.32}, {"charges": "0/-1", "above_valence_band_eV": 0.94, "below_conduction_band_eV": 0.67}]}, "structure": {"cell": {"a": 7.049, "b": 8.297, "c": 6.744}, "sites": [["Ag", "4a", 0.0883, 0.124, 0], ["In", "4a", 0.0771, 0.6258, -0.0046], ["S", "4a", 0.0719, 0.6217, 0.3637], ["S", "4a", 0.0892, 0.1285, 0.3786]], "relaxed_in": "r²SCAN", "starting_structure": "a measured one from the Crystallography Open Database"}, "ground_state": {"method": "r²SCAN", "program": "our DFT code", "energy_above_hull_meV_per_atom": 0, "magnetic_order": "none"}, "notes_on_the_results": {"notes": ["VASP then ran HSE06 on four of the defect's structures and on the perfect cell, with the atoms held. Those are the states that were stable in r²SCAN or might become so, and the hybrid hasn't tested any other charge. The valence-band top is the perfect cell's highest level, moved by r²SCAN's step from its k-point to the true top, and the gap of 1.6 eV is HSE06's by our DFT code.", "As the Fermi level rises through the gap, the defect's charge goes from +1 to 0, then −1. (+1/0) lies 0.29 eV above the valence-band top and 1.32 eV below the conduction-band bottom. (0/−1) lies 0.94 eV above the valence-band top and 0.67 eV below the conduction-band bottom.", "Counting from the valence-band top, the study from r²SCAN's energies, in the same gap, has (+2/+1) at 0.03 eV; (+1/0) at 0.51 eV; (0/−1) at 0.97 eV. Not all of that study's levels are settled.", "At a charge of +1, it has 3 S at 2.09 to 2.67 Å, where In had 4 S at 2.48 Å (of which 1 S is now 2.81 Å away). At a charge of 0, with one unpaired electron and 65% of the atoms' spin on two S, it has 2 S at 2.07 Å, where In had 4 S at 2.48 Å (of which 2 S are now 2.93 to 3.66 Å away), and lies 0.4 Å off the site, and one S atom has moved 1.0 Å away from the defect's site. At a charge of −1, it has 2 S at 2.11 to 2.20 Å, where In had 4 S at 2.48 Å (of which 2 S are now 2.76 to 4.06 Å away), and lies 0.6 Å off the site, and one S atom has moved 1.0 Å away from the defect's site.", "Another form of this crystal is 1 meV per atom lower, so this one may be unstable to a distortion that this supercell can't hold."]}, "run_times": {"this_property": ["Our DFT code, r²SCAN single point (16 atoms, 36 k-points): 14 s on 4 vCPUs (AMD EPYC).", "Our DFT code, HSE06 single point (16 atoms, 54 k-points): 3.7 min on 16 vCPUs (AMD EPYC).", "Our DFT code, r²SCAN single point with band energies (16 atoms, 54 k-points, bands at 4 k-points): 22 s on 4 vCPUs (AMD EPYC).", "Our DFT code, r²SCAN DFPT Γ-point phonons, permittivity and Born charges with their ground state (16 atoms, 72 k-points, 294-point k-mesh for the density and further k-points of its own for the field's response): 3.9 min on 16 vCPUs (AMD EPYC).", "pydefect, finite-size charge corrections, 20 runs: 2 to 3 s each on 4 vCPUs, summing to 41 s.", "Its runs, timed or not, include those on the perfect crystal, and the semilocal search for the defect's structures."]}}